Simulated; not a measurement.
{"property": "capture of carriers at a defect's level", "host": "zinc-blende GaAs", "formula": "GaAs", "space_group": "F-43m", "defect": "N on a site of As next to a vacancy of Ga", "symbol": "N_As–v_Ga", "level": "(-1/-2)", "series": ["Capture at the levels of N_As–v_Ga in zinc-blende GaAs", "Capture at the (-1/-2) level of N_As in zinc-blende GaAs, alone and with a neighbouring defect", "Capture at the (-1/-2) level of v_Ga in zinc-blende GaAs, alone and with a neighbouring defect"], "method": "Every value is calculated by DFT, and not measured, in our plane-wave PAW DFT code. Each is under its method's name: the screened hybrid HSE06; DD-r²SCAN, which is r²SCAN with a share of 1/ε∞ = 0.086 of unscreened exact exchange; the middle-range hybrid HISS; or plain r²SCAN, whose gap is too narrow. The cell has 216 sites, on r²SCAN's lattice, with one mean-value k-point and smooth cutoffs centred on 480 eV (HSE06 and HISS) and 510 eV (DD-r²SCAN and r²SCAN). The defect's runs and the band edges take large frozen cores for As. Each charge's start came from a search of many sites, shapes and spins in r²SCAN and HSE06, on an earlier build. HSE06 relaxed those starts. To find two states that a downhill path joins, one charge's structure is then given the other charge and relaxed. Each method relaxed both states at those spins, and followed each along the line through the minima, with closed shells kept unpolarised. Lower electronic states were searched for at both minima's structures, and not at the other points. The points take a looser SCF tolerance than the default, which moved a test's energy by under 0.2 meV. Where the carrier leaves its orbital on the defect, the difference of the two curves is extended as a straight line. Levels have Kumagai and Oba's correction (Phys. Rev. B 89, 195205), and count from that method's own band edges. The ions beyond the cell are added, as a second vibration that a point charge displaces, to the relaxation energies, Huang–Rhys factors, light, barriers and cross-sections. Cross-sections follow Alkauskas, Yan and Van de Walle (Phys. Rev. B 90, 075202), on each method's anharmonic curves. All take HSE06's electron–phonon coupling with the bands within 26 meV of the edge, uncorrected for the cell's charge, and a point charge's Sommerfeld factor at HSE06's harmonic mean mass. That analysis is by our own code. There is no spin–orbit coupling, dispersion term, vibrational entropy or narrowing of the gap by vibrations.", "lab_check": {"result": "This kind missed most of the marks that were set before it was compared with measurements. Only its levels passed. The figures are HSE06's, mostly for Si, Ge and GaN, and no gate oxide or silicon nitride was checked.", "levels": "Passed in HSE06 and DD-r²SCAN, and missed in the other two. 55 of 57 were found, and missed by 0.13 eV on average (10% of the gap), and by up to 0.67. DD-r²SCAN's missed by 0.13, HISS's by 0.18 and r²SCAN's by 0.28. Differences within a host missed by 0.14 eV, which is 90% of their mean size, though those over 0.2 eV had the right sign in 93% of pairs. The only three in oxides (Ga₂O₃ and ZnO) were all about 0.4 eV too shallow (34 to 71% of their depth). HSE06's gaps of GaN and AlN are 8% too narrow, and the other hybrids' 5 to 16% too wide. Oxides' gaps may be further off.", "relaxation_energies": "Missed. 20 were too large by 0.17 eV on average (53% of the measured mean), as an offset and not a factor, and the other hybrids' were larger still. In GaN about 0.07 eV of that comes from how the measured ones are defined. Changes within a host were good to 28%, and those over 0.1 eV had the right sign in 96% of pairs. Ten phonon energies were 37% too low, largely as they leave out the ions beyond the cell.", "light": "Missed. All 16 energies were too low, by 0.45 eV on average (17%; DD-r²SCAN's missed by 12% and HISS's by 11%) and by up to 1.3 in ZnO, though changes over 0.2 eV within a host all had the right sign. Ten widths in GaN were within 11% on average, but their order was unreliable.", "cross_sections": "Missed badly. 30 of 44 got a value. The 16 that release under three times their relaxation energy were off by a median factor of 10, and by up to 10⁵. The other 14 were off by a median factor of about 6,000, and by up to 10¹⁰ or more, nearly all too low, as were all 7 at attractive centres.", "barriers": "Missed. The cross-sections' own had a value for only 11, which missed by 0.02 eV on average, or as much as their size. Of the 16 classical barriers on the curves, 8 were under 0.1 eV, and the rest were 0.12 to 2.3 eV. So a high barrier or a small cross-section here doesn't show that the real capture is slow."}, "known_error": "A random sample, of 69 levels of 25 defects, was repeated in HSE06 in a cell about twice as large, at one k-point. In gaps over 2 eV the levels moved by 0.3% of the gap on average, the relaxation energies by 1.5% of their mean and the barriers by 5% of theirs. In narrower gaps those were 1.3%, 7% and 27%, the last mostly in a few cases. Cross-sections typically moved under twofold, but at worst by over 10⁵ (in Ge). By the later, fuller set of those repeats, about one in nine distances between the minima, and one in seven Huang–Rhys factors, moved by 10% or more. Searching 26 crossings in all coordinates changed their barriers by about 20% of their mean, and lowered 5 by over 0.1 eV. In a small cell, VASP's HSE06 repeated 172 sums of the two relaxation energies to 0.3% of their mean in the wider gaps, and to 0.5% in the narrower. In one more it ended in another electronic state, and was 55% higher. A barrier that rests on an extended curve is rough. Searching 61 defects again, with three times the random moves, found a lower state at 7 of their 183 stable charges (4%).", "definitions": "Q is the mass-weighted distance along the straight line from the higher charge's minimum (x = 0) to the lower's (x = 1). A charge's relaxation energy is its energy at the other's structure above its own minimum. Its phonon energy is from the cell's curvature along Q about that minimum, and its Huang–Rhys factor counts the phonons in its relaxation. A barrier on the curves is the least classical energy at which the two states meet, with the carrier at its band's edge. Tunnelling or a crossing off the line can make a real activation energy far lower, and a repulsive centre's field adds to it. Marcus's is (released − λ)²/4λ, for the mean relaxation energy λ, where the two are within twofold. A capture is inverted if it releases more than the final charge's relaxation energy. Light's energies are vertical ones, between the level and that band's edge. They're given where they lie in the gap and both charges keep the carrier on the defect, and don't show that it glows. A width is at half height, for a Gaussian. It takes one vibration along the line for all those in the cell, and so is narrower than they would give wherever soft and stiff ones both take part. A cross-section is for direct capture by many phonons alone, into one final structure, and is the coefficient over √(3kT/m), with the density-of-states mass. It leaves out capture through excited or hydrogen-like states, other vibrations, Auger capture and light, so a real one can be far larger. The carrier is taken to be in its band, though many oxides trap holes by themselves. A host's atom between the sites, with an empty site beside it, has sometimes just swung aside by about 1 Å, with its bonds whole. A small v is a vacancy.", "notes_with_values_in_HSE06_unless_they_name_another_method": ["Some of these results are doubtful; see the notes after them."], "band_gap_eV": {"HSE06": 1.35, "DD-r²SCAN": 1.35, "HISS": 1.72, "r²SCAN": 0.96}, "level_above_valence_band_eV": {"HSE06": 0.38, "DD-r²SCAN": 0.4, "HISS": 0.58, "r²SCAN": 0.23}, "distance_between_the_minima_u½Å": {"HSE06": 3.17, "DD-r²SCAN": 3.1, "HISS": 4.15, "r²SCAN": 1.54}, "longest_move_of_an_atom_Å": {"HSE06": 0.18, "DD-r²SCAN": 0.22, "HISS": 0.35, "r²SCAN": 0.08}, "part_of_each_relaxation_energy_from_ions_beyond_the_cell_eV": 0.01, "states": [{"charge": -1, "net_spin_μB": 2, "structure_in_HSE06": "One N lies 0.47 Å from a 4-fold site of As, with 3 Ga at 1.91 Å. A 4-fold site of Ga is empty, 2.92 Å from the N.", "relaxation_is_a_rough_one_from_an_extended_curve_in": "HSE06 and DD-r²SCAN", "relaxation_energy_eV": {"HSE06": 0.15, "DD-r²SCAN": 0.12, "HISS": 0.23, "r²SCAN": 0.03}, "phonon_energy_meV": {"HSE06": 11, "DD-r²SCAN": 11, "HISS": 12, "r²SCAN": 8}, "Huang_Rhys_factor": {"HSE06": 13.0, "DD-r²SCAN": 10.0, "HISS": 19.0, "r²SCAN": 2.7}}, {"charge": -2, "net_spin_μB": 1, "structure_in_HSE06": "One N lies 0.47 Å from a 4-fold site of As, with 3 Ga at 1.91 Å. A 4-fold site of Ga is empty, 2.93 Å from the N.", "relaxation_energy_eV": {"HSE06": 0.18, "DD-r²SCAN": 0.16, "HISS": 0.34, "r²SCAN": 0.05}, "phonon_energy_meV": {"HSE06": 12, "DD-r²SCAN": 12, "HISS": 13, "r²SCAN": 12}, "Huang_Rhys_factor": {"HSE06": 14.0, "DD-r²SCAN": 12.0, "HISS": 25.0, "r²SCAN": 3.6}}], "electron_capture": {"reaction": "N_As–v_Ga(-1) + e⁻ → N_As–v_Ga(-2)", "centre": "repulsive", "energy_released_eV": {"HSE06": 0.97, "DD-r²SCAN": 0.95, "HISS": 1.14, "r²SCAN": 0.73}, "barrier_rests_on_an_extended_curve_in": "HSE06, DD-r²SCAN, HISS and r²SCAN", "barrier_on_the_curves_eV": {"HSE06": 1.22, "DD-r²SCAN": 1.47, "HISS": "0.5 to 1.2, by where the extension begins", "r²SCAN": 1.97}, "Marcus's_barrier_eV": {"HSE06": 0.97, "DD-r²SCAN": 1.15, "HISS": 0.65, "r²SCAN": "over 2.5"}, "emitted_light_eV": {"HSE06": 0.79, "DD-r²SCAN": 0.78, "HISS": 0.81, "r²SCAN": 0.67}, "its_width_at_0_K_eV": {"HSE06": 0.1, "DD-r²SCAN": 0.1, "r²SCAN": 0.08}, "absorbed_light_that_frees_the_carrier_eV": {"HISS": 1.38, "r²SCAN": 0.76}, "doubts_on_the_cross_section": "In HSE06 the capture releases over three times its relaxation energy, where one vibration gives far too little, and other routes usually take over. The coupling along the line is very weak, as it is where symmetry forbids it, so other vibrations, or a band just past the edge, may carry the capture.", "direct_multiphonon_cross_section_at_300_K_cm²": {"HSE06": "under 1e-24", "DD-r²SCAN": "under 1e-24", "r²SCAN": "under 1e-24"}, "in_HSE06": {"coupling_eV_per_u½Å": 0.0006, "coupling_taken_at": "N_As–v_Ga(-1)", "Sommerfeld_factor_at_300_K": 0.24}}, "hole_capture": {"reaction": "N_As–v_Ga(-2) + h⁺ → N_As–v_Ga(-1)", "centre": "attractive", "energy_released_eV": {"HSE06": 0.38, "DD-r²SCAN": 0.4, "HISS": 0.58, "r²SCAN": 0.23}, "barrier_rests_on_an_extended_curve_in": "HSE06, DD-r²SCAN, HISS and r²SCAN", "barrier_on_the_curves_eV": {"HSE06": 0.11, "DD-r²SCAN": 0.24, "HISS": "0.2 to 0.3, by where the extension begins", "r²SCAN": 0.39}, "Marcus's_barrier_eV": {"HSE06": 0.07, "DD-r²SCAN": 0.12, "HISS": 0.07, "r²SCAN": 0.2}, "emitted_light_eV": {"HISS": 0.34, "r²SCAN": 0.2}, "its_width_at_0_K_eV": {"HISS": 0.1, "r²SCAN": 0.06}, "absorbed_light_that_frees_the_carrier_eV": {"HSE06": 0.56, "DD-r²SCAN": 0.56, "HISS": 0.91, "r²SCAN": 0.28}, "direct_multiphonon_cross_section_at_300_K_cm²": {"HSE06": 1.7e-14, "DD-r²SCAN": 6e-16, "r²SCAN": 1.8e-16}, "its_range_among_the_hybrids_in_decades": 1.5, "in_HSE06": {"coupling_eV_per_u½Å": 0.016, "coupling_taken_at": "N_As–v_Ga(-1)", "Sommerfeld_factor_at_300_K": 8.7, "coefficient_at_300_K_cm³_per_s": 2.6e-07, "cross_section_cm²": {"150 K": 3.6e-15, "450 K": 3.1e-14}, "its_activation_energy_near_300_K_eV": 0.05}}, "agreement_between_methods": {"the_level_lies": {"in the gap's lower half": "HSE06, DD-r²SCAN, HISS and r²SCAN"}, "the_lower_barrier_on_the_curves_is": {"the hole's": "HSE06, DD-r²SCAN and r²SCAN"}, "the_electron's_capture_is": {"inverted": "HSE06, DD-r²SCAN, HISS and r²SCAN"}, "the_hole's_capture_is": {"inverted": "HSE06, DD-r²SCAN, HISS and r²SCAN"}, "range_of_λ_among_the_hybrids_as_percent_of_its_mean": 73}, "atoms_in_HSE06": {"orbital_that_takes_the_carrier": "By Löwdin's projections at x = 0.5 and one k-point, which can make like atoms differ, it has 24% on As1 (mostly p) and 22% on As3 (mostly p), and 16% on the half of the atoms that is furthest from the defect.", "bonds_and_near_distances_that_change_most_Å_from_-1_to_-2": ["As3–N1 4.329 → 4.192", "As2–As3 3.735 → 3.613", "As1–As3 3.614 → 3.512", "Ga4–As1 2.471 → 2.422", "Ga6–As3 2.465 → 2.423", "Ga5–As1 2.471 → 2.442", "As4–Ga4 2.459 → 2.484", "Ga8–As6 2.452 → 2.477", "As5–Ga7 2.453 → 2.475"], "shortest_distances_between_a_vacancy's_neighbours_Å": ["As–As 3.61 → 3.51 (4.01 in the perfect crystal)", "As–As 3.61 → 3.63 (4.01 in the perfect crystal)", "As–As 3.73 → 3.61 (4.01 in the perfect crystal)", "As–N 4.25 → 4.18 (4.01 in the perfect crystal)", "As–N 4.33 → 4.19 (4.01 in the perfect crystal)", "As–N 4.33 → 4.38 (4.01 in the perfect crystal)"], "columns": "atom | place at x = 0, in Å from the defect's middle | move to x = 1, in Å | moments at x = 0 and 1, in μB | Bader charges likewise", "nearest_atoms": ["N1 | 0.84 -0.84 -0.84 | 0.00 0.00 -0.01 | 0.01 0.00 | -1.56 -1.56", "Ga1 | 1.80 -1.80 0.50 | -0.02 0.00 0.01 | 0.00 0.00 | 1.12 1.12", "Ga2 | -0.50 -1.80 -1.80 | -0.02 0.01 0.01 | 0.00 0.00 | 1.12 1.12", "Ga3 | 1.80 0.50 -1.80 | -0.02 0.01 -0.01 | 0.00 0.00 | 1.12 1.12", "As1 | -2.14 2.14 -0.36 | 0.08 -0.03 0.00 | 0.31 0.03 | -0.62 -0.66", "As2 | 0.42 2.21 2.19 | 0.05 0.01 0.06 | 0.41 0.46 | -0.61 -0.58", "As3 | -2.22 -0.43 2.19 | 0.16 0.07 -0.05 | 0.41 0.08 | -0.61 -0.65", "Ga4 | -0.86 3.58 -1.90 | -0.09 0.01 -0.02 | 0.04 0.00 | 0.79 0.77", "Ga5 | -3.58 0.86 -1.90 | 0.02 0.08 0.01 | 0.04 0.01 | 0.79 0.78", "Ga6 | -0.85 -1.92 3.60 | -0.08 0.00 0.01 | 0.03 0.00 | 0.79 0.77", "Ga7 | -3.62 -1.93 0.84 | 0.06 0.06 0.07 | 0.03 0.02 | 0.79 0.78", "Ga8 | -3.67 0.87 3.66 | 0.06 -0.08 -0.05 | 0.02 0.00 | 0.80 0.78", "As4 | 0.56 5.08 -0.57 | -0.03 -0.01 -0.03 | 0.00 0.00 | -0.82 -0.82", "As5 | -5.09 -0.56 -0.57 | 0.04 0.01 0.01 | 0.00 0.01 | -0.82 -0.83", "As6 | -5.11 2.29 2.27 | 0.04 -0.02 -0.01 | 0.00 0.00 | -0.82 -0.83"]}, "curves_in_HSE06": {"columns": "x | Q in u½Å | the cell's energy in eV above its own minimum, of N_As–v_Ga(-1) | of N_As–v_Ga(-2). Brackets mark a point that the curve leaves out, as one charge's electrons are changing their state there or before it, and a dash one that wasn't obtained.", "points": ["-4.05 | -12.85 | 2.598 | –", "-3.01 | -9.54 | 1.413 | –", "-1.98 | -6.28 | 0.602 | –", "-0.97 | -3.07 | 0.144 | (0.442)", "0.00 | 0.00 | 0.000 | 0.163", "0.25 | 0.79 | 0.009 | 0.098", "0.50 | 1.58 | 0.036 | 0.045", "0.75 | 2.38 | 0.078 | 0.012", "1.00 | 3.17 | (0.127) | 0.000", "1.88 | 5.96 | (0.325) | 0.147", "2.78 | 8.80 | – | 0.604", "3.69 | 11.71 | – | 1.400", "4.67 | 14.79 | – | 2.592"]}, "host_crystal": {"primitive_cell_Å": ["2.8340 -2.8341 0.0000", "-2.8340 0.0000 -2.8340", "2.8340 2.8341 0.0000"], "supercell_matrix": [[3, 6, 3], [3, 0, 3], [3, 0, -3]], "nearest_image_Å": 17, "means_over_directions_in_r²SCAN": {"optical_permittivity": 11.67, "static_permittivity": 13.6, "mean_longitudinal_optical_phonon_meV": 36}, "masses_of_one_band_and_valley_in_HSE06": {"electron": {"density_of_states": 0.061, "harmonic_mean": 0.061}, "hole": {"density_of_states": 0.58, "harmonic_mean": 0.13}}}, "notes_on_the_results": {"notes_with_values_in_HSE06_unless_they_name_another_method": ["In the search for starts N_As–v_Ga(-1) had another spin within 0.1 eV, so its spin is undecided.", "In HISS the range of the electron's barrier includes an extension from a point at which two orbitals seem to mix, which tends to be too high.", "In HISS the carrier changes its orbital on the defect between the minima. The curves keep to one orbital, so barriers beyond that change are less sure.", "In r²SCAN the carrier's orbital reaches across much of the cell, so its values may depend on the cell's size.", "In this host bonds that should be equal can come out slightly unequal. "]}, "run_times": ["HSE06 relaxation and search for lower electronic states in our DFT code, 3 runs (215 atoms): 85 to 141 s each on one H100.", "HSE06 in our DFT code: both charges' relaxations, the points of both curves, and the searches for lower electronic states (215 atoms): 663 s on one H100.", "HSE06 relaxation of the perfect supercell, and band edges in the primitive cell, in our DFT code (216 atoms): 14 s on one H200.", "HSE06 electron–phonon couplings with the band edges in our DFT code (215 atoms): 639 s on one H100.", "DD-r²SCAN in our DFT code: both charges' relaxations, the points of both curves, and the searches for lower electronic states (215 atoms): 760 s on one H100.", "DD-r²SCAN relaxation of the perfect supercell, and band edges in the primitive cell, in our DFT code (216 atoms): 17 s on one H100.", "HISS in our DFT code: both charges' relaxations, the points of both curves, and the searches for lower electronic states (215 atoms): 775 s on one H100.", "HISS relaxation of the perfect supercell, and band edges in the primitive cell, in our DFT code (216 atoms): 37 s on one H100.", "r²SCAN in our DFT code: both charges' relaxations, the points of both curves, and the searches for lower electronic states (215 atoms): 5,295 s on 32 vCPUs (AMD EPYC 9755).", "r²SCAN relaxation of the perfect supercell, and band edges in the primitive cell, in our DFT code (216 atoms): 69 s on 32 vCPUs (AMD EPYC 9755)."]}